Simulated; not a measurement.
{"formula": "LiAuSb", "space_group": "F-43m", "property": "relaxed structure and formation energy", "method": {"name": "r²SCAN", "program": "dft", "known_error": "On compounds other than oxides and halides in our tests, it missed measured formation enthalpies by 0.06 eV per atom and volumes by 1.6% on average. Its competing phases and elements may have used one too. Put on one zero, their energies agreed within 0.13 meV per atom in nine of ten, but about one magnetic run in fifty ended in another state."}, "notes": ["A learned potential took the relaxation's first steps, and DFT finished it. No distortion of lower symmetry was looked for, except any that an order of spins or orbitals brings, so the crystal may be unstable against one.", "The values with spin–orbit coupling rest on a further run, with no atom moved. All the others leave it out.", "The hull is built from a list of measured and predicted phases of these elements, in the same method. Most of those were relaxed by a learned potential and then loosely by DFT, which in a few left the potential's cell as it was.", "In our tests the cohesive energies of 22 transition metals missed by 0.4 eV per atom on average, and a compound carries its elements' errors in proportion.", "The states at the Fermi level are averaged over about 0.1 eV.", "The formation energy is relative to bcc Li, fcc Au and rhombohedral Sb.", "The relaxed crystal is itself among the listed phases, one from the Materials Project."], "structure": {"cell": {"a": 6.374}, "sites": [["Li", "4a", 0, 0, 0], ["Au", "4b", 0.5, 0.5, 0.5], ["Sb", "4c", 0.25, 0.25, 0.25]], "relaxed_in": "r²SCAN", "before_relaxation": {"source": "a calculated one from the Materials Project", "space_group": "F-43m", "cell": {"a": 6.445}, "sites": [["Li", "4a", 0, 0, 0], ["Au", "4b", 0.5, 0.5, 0.5], ["Sb", "4c", 0.25, 0.25, 0.25]]}}, "values": {"formation_energy_eV_per_atom": -0.345, "energy_above_hull_meV_per_atom": 157, "cohesive_energy_eV_per_atom": 2.86, "band_gap_eV": 0.0, "states_at_fermi_level_per_eV_per_atom": 0.4, "unenhanced_sommerfeld_coefficient_mJ_per_K2_per_mol_of_atoms": 0.94, "density_g_per_cm3": 8.35, "volume_Å3_per_atom": 21.58, "magnetic_order": "none", "formation_energy_with_spin_orbit_eV_per_atom": -0.35, "band_gap_with_spin_orbit_eV": 0.0, "states_at_fermi_level_with_spin_orbit_per_eV_per_atom": 0.4, "dimensions_of_bonding": 3, "is_polar": false, "nearest_neighbours_Å": {"Au–Sb": 2.76, "Li–Sb": 2.76}, "neighbours": {"Li": "4 Sb at 2.76 Å and 6 Au at 3.19 Å", "Au": "4 Sb at 2.76 Å and 6 Li at 3.19 Å", "Sb": "4 Li at 2.76 Å and 4 Au at 2.76 Å"}, "lowest_mixture_of_other_formulas": [{"formula": "Li2AuSb", "space_group": "F-43m", "share_of_atoms": 0.606, "formation_energy_eV_per_atom": -0.581, "structure_is_from": "the Materials Project"}, {"formula": "AuSb2", "space_group": "Pa-3", "share_of_atoms": 0.273, "formation_energy_eV_per_atom": -0.059, "structure_is_from": "the Materials Project"}, {"formula": "LiAu3", "space_group": "Pm-3m", "share_of_atoms": 0.121, "formation_energy_eV_per_atom": -0.366, "structure_is_from": "the Materials Project"}], "energy_above_that_mixture_meV_per_atom": 68}, "notes_on_the_results": {"notes": ["The crystal lies 157 meV per atom above another structure of this formula, one from Alexandria in space group F-43m too but with its atoms arranged differently. That structure has a formation energy of −0.502 eV per atom and 21.2 Å³ per atom, and is listed with 3 atoms in its primitive cell. On its own mesh of k-points, that structure's gap is zero in r²SCAN.", "No lower state came from starting with parallel spins."]}, "run_times": {"relaxation_and_ground_state": ["r²SCAN single point, 4 runs (3 atoms): from 4 s (8×8×8 k-mesh, light settings) to 5 s (8×8×8 k-mesh, spin-polarised, light settings) on 4 vCPUs (AMD EPYC), summing to 19 s.", "r²SCAN relaxation, 2 runs (3 atoms): 7 s (8×8×8 k-mesh, 3 steps) and 8 s (15×15×15 k-mesh, 4 steps) on 4 vCPUs (AMD EPYC).", "r²SCAN single point with band energies (3 atoms, 9×9×9 k-mesh, bands at 132 k-points): 10 s on 4 vCPUs (AMD EPYC).", "r²SCAN single point with density of states (3 atoms, 13×13×13 k-mesh): 8 s on 4 vCPUs (AMD EPYC).", "r²SCAN+SOC single point with density of states (3 atoms, 13×13×13 k-mesh): 8 s on 16 vCPUs (AMD EPYC).", "Together these used 5.6 vCPU-minutes."]}}